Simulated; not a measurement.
{"formula": "Pd6BiSe", "space_group": "R-3m", "property": "relaxed structure and formation energy", "method": {"name": "r²SCAN", "program": "dft", "known_error": "On compounds other than oxides and halides in our tests, it missed measured formation enthalpies by 0.06 eV per atom and volumes by 1.6% on average. Its competing phases and elements may have used any of our builds. Put on one zero, their energies agreed within 0.13 meV per atom in nine of ten, but about one magnetic run in fifty ended in another state."}, "notes": ["A learned potential took the relaxation's first steps, and DFT finished it. No distortion of lower symmetry was looked for, except any that an order of spins or orbitals brings, so the crystal may be unstable against one.", "The values with spin–orbit coupling rest on a further run, with no atom moved. All the others leave it out. In our tests on four compounds of Pb, formation energies lay 0.12 eV per atom below measured enthalpies on average without the coupling, and 0.03 below with it.", "The hull is built from a list of measured and predicted phases of these elements, in the same method. Most of those were relaxed by a learned potential and then loosely by DFT, which in a few left the potential's cell as it was.", "In our tests the cohesive energies of 22 transition metals missed by 0.4 eV per atom on average, and a compound carries its elements' errors in proportion.", "Without spin–orbit coupling, which lowers free atoms of Tl, Pb, Bi and Po, the cohesive energy is too high.", "The states at the Fermi level are averaged over about 0.1 eV.", "A label such as Pd1 counts that element's sites, in the structure's order.", "The formation energy is relative to fcc Pd (ferromagnetic in r²SCAN, unlike the real metal; the moments lower that metal by about 10 meV per Pd atom), rhombohedral Bi and trigonal Se.", "Our list of phases has no other structure of this formula, so none was compared.", "The relaxed crystal is itself among the listed phases, one from the Materials Project."], "structure": {"cell": {"a": 4.562, "c": 22.044}, "sites": [["Pd", "6c", 0, 0, 0.1325], ["Pd", "6c", 0, 0, 0.2565], ["Pd", "6c", 0, 0, 0.3838], ["Bi", "3a", 0, 0, 0], ["Se", "3b", 0, 0, 0.5]], "relaxed_in": "r²SCAN", "before_relaxation": {"source": "a calculated one from the Alexandria database", "space_group": "R-3m", "cell": {"a": 4.591, "c": 22.368}, "sites": [["Pd", "6c", 0, 0, 0.1323], ["Pd", "6c", 0, 0, 0.2561], ["Pd", "6c", 0, 0, 0.3844], ["Bi", "3a", 0, 0, 0], ["Se", "3b", 0, 0, 0.5]]}}, "values": {"formation_energy_eV_per_atom": -0.15, "energy_above_hull_meV_per_atom": 94, "cohesive_energy_eV_per_atom": 3.83, "band_gap_eV": 0.0, "states_at_fermi_level_per_eV_per_atom": 0.56, "unenhanced_sommerfeld_coefficient_mJ_per_K2_per_mol_of_atoms": 1.33, "density_g_per_cm3": 11.61, "volume_Å3_per_atom": 16.56, "magnetic_order": "none", "formation_energy_with_spin_orbit_eV_per_atom": -0.117, "band_gap_with_spin_orbit_eV": 0.0, "states_at_fermi_level_with_spin_orbit_per_eV_per_atom": 0.58, "dimensions_of_bonding": 3, "is_polar": false, "nearest_neighbours_Å": {"Pd–Se": 2.56, "Pd–Pd": 2.7, "Pd–Bi": 2.86}, "neighbours": {"Pd1": "10 Pd at 2.73 to 3.20 Å, 3 Se at 2.74 Å and 1 Bi at 2.92 Å", "Pd2": "8 Pd at 2.70 to 2.91 Å and 3 Bi at 3.13 Å", "Pd3": "1 Se at 2.56 Å, 7 Pd (3 at 2.70, 1 at 2.81 and 3 at 3.20 Å) and 3 Bi at 2.86 Å", "Bi": "14 Pd (6 at 2.86, 2 at 2.92 and 6 at 3.13 Å)", "Se": "8 Pd (2 at 2.56 and 6 at 2.74 Å) [SePd₈ cube]"}, "lowest_mixture_of_other_formulas": [{"formula": "Pd5Bi", "space_group": "C2/m", "share_of_atoms": 0.7, "formation_energy_eV_per_atom": -0.195, "structure_is_from": "Alexandria"}, {"formula": "Pd17Se15", "space_group": "Pm-3m", "share_of_atoms": 0.267, "formation_energy_eV_per_atom": -0.375, "structure_is_from": "the Materials Project"}, {"formula": "Pd3Bi", "space_group": "Pmma", "share_of_atoms": 0.033, "formation_energy_eV_per_atom": -0.239, "structure_is_from": "the Materials Project"}], "energy_above_that_mixture_meV_per_atom": 94}, "notes_on_the_results": {"notes": ["Through its 3 Se, Pd1 shares edges with 3 Pd, and corners with 15 Pd (Pd–Se–Pd 74 to 180°). Through its 1 Se, Pd3 shares corners with 7 Pd (Pd–Se–Pd 74 to 180°). That count leaves out Bi.", "No lower state came from starting with parallel spins."]}, "run_times": {"relaxation_and_ground_state": ["The learned potential PET-MAD, first guess at the structure, which DFT may not use (8 atoms): 15 s on 4 vCPUs (AMD EPYC).", "r²SCAN single point, 5 runs (8 atoms): from 14 s (64 k-points, spin-polarised) to 30 s (864 k-points) on 4 vCPUs (Intel Xeon), summing to 98 s.", "r²SCAN relaxation (8 atoms, 256 k-points, 5 steps): 37 s on 4 vCPUs (Intel Xeon).", "r²SCAN single point with band energies (8 atoms, 392 k-points, bands at 180 k-points): 10 s on 16 vCPUs (AMD EPYC).", "r²SCAN single point with density of states (8 atoms, 196 k-points, 1,568-point k-mesh for the density of states): 39 s on 4 vCPUs (Intel Xeon).", "r²SCAN+SOC single point with density of states (8 atoms, 196 k-points, 1,568-point k-mesh for the density of states): 21 s on 16 vCPUs (AMD EPYC).", "Together these used 21 vCPU-minutes."]}}